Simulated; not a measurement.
{"formula": "TlSrSbI6", "space_group": "P312", "property": "effective masses", "method": {"name": "r²SCAN+rVV10 without spin–orbit coupling or phonons, as the bare bands' conductivity masses, averaged over each edge's carriers at 300 K", "program": "The DFT code and BoltzTraP2 26.3.1", "known_error": "Without spin–orbit coupling, masses in compounds of Tl, Pb, Bi, Po or At can be far off, and in our tests on two lead chalcogenides were about four times the measured ones or more."}, "notes": ["A carrier's mass is the harmonic mean over directions.", "The distance to the next band is the least at one k-point, among the states within 0.1 eV of the edge.", "Spin–orbit coupling on its heavy atoms can change the masses markedly.", "Coordinates of k are in the reciprocal axes of the conventional cell.", "The remaining notes are on the crystal's structure and ground state.", "Without spin–orbit coupling, the gap in r²SCAN+rVV10 of a halide of Tl or Pb is typically about 10% too narrow.", "With spin–orbit coupling a gap in r²SCAN+rVV10 is usually too narrow, so it needn't be nearer the real one than the gap without."], "caution": "Some of these results are doubtful; see the notes after them.", "values": {"electron_mass_mₑ": 0.68, "electron_masses_by_direction_mₑ": {"in the ab plane": 0.89, "along c": 0.47}, "electron_density_of_states_mass_mₑ": 2.2, "effective_density_of_conduction_states_at_300_K_per_cm3": 8.3e+19, "conduction_bottom_at": "A", "distance_to_the_next_conduction_band_eV": 0.0, "hole_mass_mₑ": 1.1, "hole_masses_by_direction_mₑ": {"in the ab plane": 0.89, "along c": 1.8}, "hole_density_of_states_mass_mₑ": 1.2, "effective_density_of_valence_states_at_300_K_per_cm3": 3.3e+19, "valence_top_at": "Γ", "distance_to_the_next_valence_band_eV": 0.62}, "structure": {"cell": {"a": 8.022, "c": 7.325}, "sites": [["Tl", "1a", 0, 0, 0], ["Sr", "1d", "1/3", "2/3", 0.5], ["Sb", "1f", "2/3", "1/3", 0.5], ["I", "6l", 0.369, 0.0219, 0.7452]], "relaxed_in": "r²SCAN+rVV10", "starting_structure": "a calculated one from the Alexandria database"}, "ground_state": {"method": "r²SCAN+rVV10", "program": "dft", "energy_above_hull_meV_per_atom": 47, "magnetic_order": "none"}, "notes_on_the_results": {"notes": ["Two bands meet at the conduction bottom, to within 5 meV.", "With spin–orbit coupling the valence top is at a point near k = (0, 0, 0.17), so the holes' masses may differ from these."]}, "run_times": {"this_property": ["r²SCAN+rVV10 single point with band energies, 2 runs (9 atoms, 36 k-points): 12 s (bands at 1 k-point) and 23 s (bands at 24 k-points) on 4 vCPUs (Intel Xeon).", "r²SCAN+rVV10 single point with band energies, 5 runs (9 atoms, 36 k-points): from 22 s (bands at 89 k-points) to 37 s (bands at 320 k-points) on 16 vCPUs (Intel Xeon), summing to 2.6 min.", "BoltzTraP2, band interpolation and Boltzmann transport (9 atoms, 3 bands, 469 irreducible k-points): 15 s on 4 vCPUs (AMD EPYC).", "Together these used 45 vCPU-minutes."]}}